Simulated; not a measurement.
{"material": "Ta(110) on BaWO₄(001) (scheelite structure)", "family": "metal films on ceramics with which they would react", "design": {"metal": "Ta(110)", "substrate": "BaWO4(001)"}, "interface": "Ta(110) on BaWO₄(001) (scheelite structure)", "metal_structure": "bcc", "model": "A clean film on a clean face, at 0 K. It is strained to a common cell with at least six of its atoms to a layer, and never to a smaller one or a multiple of that, even where the two lattices match, so it usually meets the face at many different sites. The work of adhesion is the work to part them, or twice the metal's surface energy if that is less. The contact angle follows from it by the Young–Dupré equation.", "method": "r²SCAN+rVV10 with PAW at 450 eV, in the DFT code. The learned potential PET-MAD searched for the face's reconstruction and the film's placing, and DFT relaxed the lowest that it found, with the ceramic's lower half held and the film's outer layers rigid. There is no dipole correction. Each material's crystal and surface energy, and an insulator's band edges, were calculated once beforehand, and aren't among this design's timed runs.", "check_against_measurements": {"summary": "This method failed its check. On 45 pairs that would react, changes in the work of adhesion were 1.3 J/m² from those of liquid drops, mostly read at second hand, where 0.45 was allowed and predicting none gives 0.94. Under half of the large changes had the right sign. The drops' works were divided by 0.78, for temperature. A real drop lies on the products of its reaction, while this film lies on the unreacted crystal. The angle was not scored, and the height and any barrier are unchecked.", "properties": {}}, "warnings": ["There is no Hubbard U, and no spin unless the metal is a magnet, so electrons that pass to the oxide's cations are poorly described."], "work_of_adhesion_J_per_m2": 1.69, "work_to_part_J_per_m2": 1.69, "work_to_part_before_sides_relax_J_per_m2": 2.94, "work_to_part_by_PET_MAD_J_per_m2": 1.35, "given_back_as_sides_relax_J_per_m2": {"film": 0.32, "ceramic": 0.93}, "contact_angle_degrees": 114, "metal_surface_energy_J_per_m2": 2.86, "ceramic_surface_energy_mean_of_both_faces_J_per_m2": 0.58, "first_layer_above_highest_ceramic_atom_angstrom": 1.59, "first_layer_to_nearest_ceramic_atom": {"Ta–O": {"least_angstrom": 1.98, "mean_angstrom": 2.67, "film_atoms": 12, "film_atoms_near_the_least": 7, "near_means_within_angstrom": 0.35}, "Ta–Ba": {"least_angstrom": 3.44, "mean_angstrom": 3.86, "film_atoms": 12, "film_atoms_near_the_least": 4, "near_means_within_angstrom": 0.35}, "Ta–W": {"least_angstrom": 2.92, "mean_angstrom": 3.41, "film_atoms": 12, "film_atoms_near_the_least": 6, "near_means_within_angstrom": 0.35}}, "in_the_top_angstrom_of_a_cell_of_the_bare_face": "2 O and 1 Ba", "area_angstrom2": 94.6, "film_principal_strains": [0.0434, -0.0163], "angle_as_laid_between_film_shortest_in_plane_bond_and_face_shortest_repeat_degrees": 0.0, "k_mesh": [5, 2, 1], "electron_barrier_with_HSE06_edges_eV": 1.74, "ceramic_HSE06_gap_on_its_mesh_eV": 6.33, "barrier_range_over_the_middle_atoms_eV": 0.84, "barrier_definition": "The bulk's HSE06 conduction edge, lined up on the electrostatic potential at the slab's middle atoms, less the slab's r²SCAN+rVV10 Fermi level. The range is the span of those atoms' line-ups. That span is between single sites of a thin, relaxed slab, and isn't the mean's error. In 173 test designs the innermost atoms alone moved the mean by at most about 0.25 eV.", "bulk_HSE06_and_r2SCAN_edges_seconds_on_16_CPUs": 168, "crystals": ["BaWO₄ is indexed in I41/a, with a = 5.615 Å, c = 12.570 Å, as DFT relaxed it. It started from the Materials Project's entry mp-19048, which PET-MAD relaxed first."], "structure_relaxed_by_PET_MAD": {"cell_angstrom": [[5.615, 0.0, 0.0], [0.0, 16.844, 0.0], [0.0, 0.0, 31.589]], "elements": ["O", "O", "O", "O", "O", "O", "Ba", "Ba", "Ba", "W", "W", "W", "O", "O", "O", "O", "O", "O", "O", "O", "O", "O", "O", "O", "Ba", "Ba", "Ba", "W", "W", "W", "O", "O", "O", "O", "O", "O", "O", "O", "O", "O", "O", "O", "Ba", "Ba", "Ba", "W", "W", "W", "O", "O", "O", "O", "O", "O", "O", "O", "O", "O", "O", "O", "Ba", "Ba", "Ba", "W", "W", "W", "O", "O", "O", "O", "O", "O", "Ta", "Ta", "Ta", "Ta", "Ta", "Ta", "Ta", "Ta", "Ta", "Ta", "Ta", "Ta", "Ta", "Ta", "Ta", "Ta", "Ta", "Ta", "Ta", "Ta", "Ta", "Ta", "Ta", "Ta", "Ta", "Ta", "Ta", "Ta", "Ta", "Ta", "Ta", "Ta", "Ta", "Ta", "Ta", "Ta", "Ta", "Ta", "Ta", "Ta", "Ta", "Ta", "Ta", "Ta", "Ta", "Ta", "Ta", "Ta"], "positions_angstrom": [[4.816, 1.609, 5.5], [4.816, 7.224, 5.5], [4.816, 12.839, 5.5], [0.796, 4.017, 5.501], [0.796, 9.631, 5.501], [0.796, 15.246, 5.501], [2.811, -0.0, 6.404], [2.811, 5.615, 6.404], [2.811, 11.229, 6.404], [0.002, 2.81, 6.517], [0.002, 8.425, 6.517], [0.002, 14.04, 6.517], [4.321, 3.636, 7.463], [4.321, 9.251, 7.463], [4.321, 14.866, 7.463], [1.304, 1.982, 7.453], [1.304, 7.596, 7.453], [1.304, 13.211, 7.453], [4.326, 0.741, 8.534], [4.326, 6.356, 8.534], [4.326, 11.971, 8.534], [1.295, 4.875, 8.536], [1.295, 10.49, 8.536], [1.295, 16.105, 8.536], [2.808, 2.806, 9.549], [2.808, 8.421, 9.549], [2.808, 14.036, 9.549], [0.001, 16.844, 9.524], [0.001, 5.614, 9.524], [0.001, 11.229, 9.524], [0.719, 1.291, 10.527], [0.719, 6.906, 10.527], [0.719, 12.521, 10.527], [4.896, 4.324, 10.527], [4.896, 9.938, 10.527], [4.896, 15.553, 10.527], [2.143, 4.254, 11.756], [2.052, 9.901, 11.714], [2.089, 15.53, 11.791], [3.553, 1.315, 11.761], [3.578, 6.937, 11.655], [3.425, 12.593, 11.877], [0.021, 2.819, 12.704], [-0.011, 8.422, 12.649], [-0.003, 14.022, 12.744], [2.83, 16.852, 12.727], [2.871, 5.625, 12.629], [2.722, 11.197, 12.734], [1.548, 0.756, 13.718], [1.572, 6.358, 13.592], [1.373, 11.756, 13.761], [4.189, 5.015, 13.663], [4.021, 10.445, 13.692], [4.139, 16.154, 13.725], [1.659, 3.64, 15.384], [1.066, 8.53, 15.518], [1.458, 14.754, 15.149], [4.291, 2.285, 15.218], [3.958, 7.936, 15.506], [3.969, 13.213, 15.394], [0.048, 0.079, 15.847], [0.118, 5.839, 15.735], [-0.217, 10.965, 15.891], [3.016, 2.939, 16.279], [2.572, 8.408, 16.495], [2.659, 14.037, 16.255], [3.942, 4.444, 16.931], [2.84, 10.198, 16.894], [3.525, 15.586, 16.867], [2.247, 1.336, 16.878], [2.026, 6.807, 17.472], [1.553, 12.662, 16.902], [7.209, 12.813, 18.878], [8.252, 10.001, 18.932], [4.377, 12.764, 19.321], [5.437, 9.867, 19.327], [6.23, 7.113, 19.113], [7.02, 4.212, 19.308], [7.987, 1.497, 18.86], [9.001, 7.16, 19.118], [4.191, 4.23, 18.897], [5.164, 1.519, 19.319], [6.245, 15.518, 19.326], [9.036, 15.49, 18.855], [8.108, 14.146, 21.396], [9.069, 11.335, 21.423], [5.294, 14.141, 21.434], [6.258, 11.354, 21.407], [7.172, 8.52, 21.368], [8.06, 5.715, 21.377], [8.967, 2.892, 21.394], [4.369, 8.525, 21.421], [5.258, 5.705, 21.37], [6.163, 2.896, 21.427], [7.13, 0.112, 21.414], [4.324, 0.071, 21.415], [7.148, 12.733, 23.758], [8.084, 9.926, 23.758], [4.341, 12.733, 23.758], [5.277, 9.926, 23.758], [6.212, 7.118, 23.758], [7.148, 4.311, 23.758], [8.084, 1.504, 23.758], [9.02, 7.118, 23.758], [4.341, 4.311, 23.758], [5.277, 1.504, 23.758], [6.212, 15.54, 23.758], [9.02, 15.54, 23.758], [8.084, 14.137, 26.088], [9.02, 11.329, 26.088], [5.277, 14.137, 26.088], [6.212, 11.329, 26.088], [7.148, 8.522, 26.088], [8.084, 5.715, 26.088], [9.02, 2.907, 26.088], [4.341, 8.522, 26.088], [5.277, 5.715, 26.088], [6.212, 2.907, 26.088], [7.148, 0.1, 26.088], [4.341, 0.1, 26.088]]}, "structure_relaxed_by_DFT": {"cell_angstrom": [[5.615, 0.0, 0.0], [0.0, 16.844, 0.0], [0.0, 0.0, 31.589]], "elements": ["O", "O", "O", "O", "O", "O", "Ba", "Ba", "Ba", "W", "W", "W", "O", "O", "O", "O", "O", "O", "O", "O", "O", "O", "O", "O", "Ba", "Ba", "Ba", "W", "W", "W", "O", "O", "O", "O", "O", "O", "O", "O", "O", "O", "O", "O", "Ba", "Ba", "Ba", "W", "W", "W", "O", "O", "O", "O", "O", "O", "O", "O", "O", "O", "O", "O", "Ba", "Ba", "Ba", "W", "W", "W", "O", "O", "O", "O", "O", "O", "Ta", "Ta", "Ta", "Ta", "Ta", "Ta", "Ta", "Ta", "Ta", "Ta", "Ta", "Ta", "Ta", "Ta", "Ta", "Ta", "Ta", "Ta", "Ta", "Ta", "Ta", "Ta", "Ta", "Ta", "Ta", "Ta", "Ta", "Ta", "Ta", "Ta", "Ta", "Ta", "Ta", "Ta", "Ta", "Ta", "Ta", "Ta", "Ta", "Ta", "Ta", "Ta", "Ta", "Ta", "Ta", "Ta", "Ta", "Ta"], "positions_angstrom": [[4.816, 1.609, 5.5], [4.816, 7.224, 5.5], [4.816, 12.839, 5.5], [0.796, 4.017, 5.501], [0.796, 9.631, 5.501], [0.796, 15.246, 5.501], [2.811, -0.0, 6.404], [2.811, 5.615, 6.404], [2.811, 11.229, 6.404], [0.002, 2.81, 6.517], [0.002, 8.425, 6.517], [0.002, 14.04, 6.517], [4.321, 3.636, 7.463], [4.321, 9.251, 7.463], [4.321, 14.866, 7.463], [1.304, 1.982, 7.453], [1.304, 7.596, 7.453], [1.304, 13.211, 7.453], [4.326, 0.741, 8.534], [4.326, 6.356, 8.534], [4.326, 11.971, 8.534], [1.295, 4.875, 8.536], [1.295, 10.49, 8.536], [1.295, 16.105, 8.536], [2.808, 2.806, 9.549], [2.808, 8.421, 9.549], [2.808, 14.036, 9.549], [0.001, 16.844, 9.524], [0.001, 5.614, 9.524], [0.001, 11.229, 9.524], [0.719, 1.291, 10.527], [0.719, 6.906, 10.527], [0.719, 12.521, 10.527], [4.896, 4.324, 10.527], [4.896, 9.938, 10.527], [4.896, 15.553, 10.527], [2.118, 4.26, 11.648], [2.029, 9.897, 11.642], [2.077, 15.534, 11.721], [3.571, 1.294, 11.671], [3.589, 6.917, 11.587], [3.426, 12.572, 11.789], [0.039, 2.819, 12.732], [-0.04, 8.413, 12.702], [-0.024, 14.004, 12.797], [2.837, 16.848, 12.658], [2.852, 5.609, 12.552], [2.711, 11.19, 12.663], [1.577, 0.774, 13.653], [1.545, 6.329, 13.505], [1.371, 11.74, 13.699], [4.139, 4.973, 13.601], [3.997, 10.435, 13.628], [4.142, 16.153, 13.657], [1.612, 3.626, 15.228], [0.989, 8.47, 15.369], [1.465, 14.786, 14.995], [4.294, 2.28, 15.064], [3.858, 7.818, 15.259], [4.008, 13.195, 15.23], [0.062, 0.096, 15.766], [0.068, 5.846, 15.625], [-0.199, 10.9, 15.824], [2.998, 2.94, 16.108], [2.525, 8.316, 16.321], [2.682, 14.032, 16.077], [3.869, 4.496, 16.744], [2.866, 10.111, 16.666], [3.58, 15.59, 16.666], [2.246, 1.321, 16.708], [1.99, 6.695, 17.306], [1.581, 12.625, 16.688], [7.273, 12.828, 18.661], [8.29, 9.992, 18.707], [4.395, 12.788, 19.08], [5.491, 10.02, 19.147], [6.181, 7.295, 18.921], [7.052, 4.276, 19.049], [8.052, 1.545, 18.687], [9.0, 7.158, 18.914], [4.167, 4.216, 18.7], [5.209, 1.524, 19.108], [6.258, 15.558, 19.111], [9.016, 15.482, 18.644], [8.119, 14.173, 21.149], [9.07, 11.368, 21.206], [5.308, 14.171, 21.221], [6.269, 11.405, 21.236], [7.188, 8.548, 21.156], [8.101, 5.734, 21.147], [8.984, 2.933, 21.157], [4.374, 8.557, 21.192], [5.286, 5.77, 21.125], [6.192, 2.933, 21.208], [7.152, 0.139, 21.202], [4.335, 0.105, 21.204], [7.171, 12.762, 23.481], [8.107, 9.955, 23.481], [4.364, 12.762, 23.481], [5.299, 9.955, 23.481], [6.235, 7.148, 23.481], [7.171, 4.34, 23.481], [8.107, 1.533, 23.481], [9.043, 7.148, 23.481], [4.364, 4.34, 23.481], [5.299, 1.533, 23.481], [6.235, 15.57, 23.481], [9.043, 15.57, 23.481], [8.107, 14.166, 25.812], [9.043, 11.359, 25.812], [5.3, 14.166, 25.812], [6.235, 11.359, 25.812], [7.171, 8.551, 25.812], [8.107, 5.744, 25.812], [9.043, 2.936, 25.812], [4.364, 8.551, 25.812], [5.3, 5.744, 25.812], [6.235, 2.936, 25.812], [7.171, 0.129, 25.812], [4.364, 0.129, 25.812]]}, "notes_on_the_results": {"warnings": ["The ceramic's top, from which the height is taken, is at its highest O, and 0.59 Å above the bare face's. Of the atoms in its outer 1 Å, 1 of 6 O has risen by 0.59 Å, 3 of 3 W have risen by 0.38 to 0.63 Å and 1 of 3 Ba has sunk by 0.20 Å. The rest have kept their heights within 0.1 Å.", "The ceramic itself would cleave for less than the work of adhesion, at 1.16 J/m².", "By PET-MAD's energies of known phases, these two would react, by 0.45 eV an atom. This is their contact before any new phase has grown."]}, "run_times": ["search of a film's placings with PET-MAD (120 atoms): 83 s on 16 vCPUs (Intel Xeon).", "r²SCAN+rVV10 relaxation of a slab, 5 runs (48 to 120 atoms): 91 to 852 s each on 16 vCPUs (Intel Xeon).", "r²SCAN+rVV10 levels of a slab (120 atoms): 124 s on 16 vCPUs (Intel Xeon)."]}